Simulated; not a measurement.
{"formula": "Cu6MgOF11", "space_group": "P1", "property": "magnetic ground state among collinear orders", "method": {"name": "r²SCAN", "program": "dft", "known_error": "On oxides and halides that come out as metals without a U in our tests, it told rightly whether a magnet has a net moment or is an antiferromagnet in 25 of 44, and gave moments to 32 of 38 that have no magnetic order. Its competing phases and elements may have used any of our builds. Put on one zero, their energies agreed within 0.13 meV per atom in nine of ten, but about one magnetic run in fifty ended in another state."}, "notes": ["The moments are spins alone, and a site's is that within a sphere whose radius is about 0.4 of its atom's shortest bond.", "A label such as Cu1 counts that element's sites, in the structure's order.", "r²SCAN binds monovalent Cu in oxides too weakly against divalent Cu and the metal, by about 0.1 eV for each Cu atom in our test against measurement. So it makes Cu₂O unstable against CuO and Cu, though the real one is stable.", "Without a U, r²SCAN can turn an insulating oxide or halide with moments into a metal.", "r²SCAN can give a metal moments that are too large, or that the real one lacks, and can choose the wrong order."], "caution": "Some of these results are doubtful; see the notes after them.", "structure": {"cell": {"a": 4.873, "b": 5.334, "c": 8.502, "alpha": 91.26, "beta": 90.97, "gamma": 90.46}, "sites": [["Cu", "1a", 0, 0, 0], ["Cu", "1a", 0.0062, 0.7385, 0.6194], ["Cu", "1a", 0.0134, 0.3491, 0.3114], ["Cu", "1a", 0.4227, 0.31, 0.5582], ["Cu", "1a", 0.4998, 0.8732, 0.3138], ["Cu", "1a", 0.5312, 0.4691, 0.0157], ["Mg", "1a", 0.5059, 0.8801, 0.8049], ["O", "1a", 0.2907, 0.1393, 0.386], ["F", "1a", 0.1801, 0.0325, 0.7228], ["F", "1a", 0.1918, 0.3031, 0.0632], ["F", "1a", 0.2308, 0.6419, 0.3943], ["F", "1a", 0.337, 0.807, 0.0182], ["F", "1a", 0.3332, 0.5611, 0.7223], ["F", "1a", 0.6803, 0.1765, 0.9045], ["F", "1a", 0.6744, 0.9271, 0.6009], ["F", "1a", 0.7175, 0.5801, 0.2385], ["F", "1a", 0.8091, 0.6981, 0.907], ["F", "1a", 0.7856, 0.0735, 0.2251], ["F", "1a", 0.8103, 0.4411, 0.5507]], "relaxed_in": "r²SCAN", "starting_structure": "a calculated one from the Materials Project"}, "values": {"magnetic_order": "ferrimagnetic", "kind_of_order_is_decided_in_this_method": false, "net_moment_μB_per_formula_unit": 3.0, "magnetisation_T": 0.16, "site_moments_μB": {"Cu1": 0.59, "Cu2": 0.63, "Cu3": -0.63, "Cu4": 0.54, "Cu5": 0.65, "Cu6": 0.55, "O": 0.13, "F1": 0.05, "F2": 0.08, "F4": 0.06, "F5": 0.04, "F6": 0.05, "F7": 0.05, "F9": 0.05, "F11": 0.08}, "spin_polarisation_at_fermi_level_percent": -100, "whole_band_gap_of_the_insulating_spin_eV": 1.29, "list_of_orders": [{"order": "the ground state's order (spins opposed in all of the Cu3–Cu4 pairs at 2.88 Å, none of the Cu4–Cu5 pairs at 3.13 Å, all of the Cu1–Cu3 pairs at 3.21 Å, none of the Cu5–Cu6 pairs at 3.31 Å, all of the Cu3–Cu5 pairs at 3.44 Å, none of the Cu1–Cu2 pairs at 3.51 Å, all of the Cu3–Cu5 pairs at 3.54 Å and all at 3.66 Å)", "energy_meV_per_magnetic_atom": -6.5}, {"order": "spins opposed in all of the Cu3–Cu4 pairs at 2.88 Å, none of the Cu4–Cu5 pairs at 3.13 Å, none of the Cu1–Cu3 pairs at 3.21 Å, all of the Cu5–Cu6 pairs at 3.31 Å, all of the Cu3–Cu5 pairs at 3.44 Å, none of the Cu1–Cu2 pairs at 3.51 Å, all of the Cu3–Cu5 pairs at 3.54 Å and all at 3.66 Å", "energy_meV_per_magnetic_atom": -6.3}, {"order": "spins opposed in all of the Cu3–Cu4 pairs at 2.88 Å, none of the Cu4–Cu5 pairs at 3.13 Å, all of the Cu1–Cu3 pairs at 3.21 Å, none of the Cu5–Cu6 pairs at 3.31 Å, all of the Cu3–Cu5 pairs at 3.44 Å, all of the Cu1–Cu2 pairs at 3.51 Å, all of the Cu3–Cu5 pairs at 3.54 Å and all at 3.66 Å", "energy_meV_per_magnetic_atom": -5.2}, {"order": "parallel spins", "energy_meV_per_magnetic_atom": 0}, {"order": "spins opposed in none of the Cu3–Cu4 pairs at 2.88 Å, none of the Cu4–Cu5 pairs at 3.13 Å, none of the Cu1–Cu3 pairs at 3.21 Å, all of the Cu5–Cu6 pairs at 3.31 Å, none of the Cu3–Cu5 pairs at 3.44 Å, none of the Cu1–Cu2 pairs at 3.51 Å, none of the Cu3–Cu5 pairs at 3.54 Å and all at 3.66 Å", "energy_meV_per_magnetic_atom": 8.3}]}, "ground_state": {"method": "r²SCAN", "program": "dft", "energy_above_hull_meV_per_atom": 111}, "notes_on_the_results": {"notes": ["A second start reached a lower form with another magnetic state, so the kind of order isn't decided.", "By their coarse meshes of k-points, the list's energies can be several meV off.", "The polarisation is averaged over about 0.1 eV, and is negative since it favours the minority spin.", "Started from a learned potential's guess instead, DFT relaxes the crystal into another form, with space group P1 and 11.57 Å³ per atom, which is 17 meV per atom lower. That form is ferromagnetic, with moments of up to 0.71 μB within atomic spheres.", "Another structure of this formula, one from the Materials Project in space group P1 too but with its atoms arranged differently, lies 39 meV per atom below the crystal.", "The magnetic order is undecided, since the lowest states are too close to rank with confidence. One of them has opposed spins and no net moment, and the values are for another. Spins are opposed in all of the Cu3–Cu4 pairs at 2.88 Å and in none of the Cu2–Cu4 pairs at 3.11 Å. The pairs that F bridges at over 140° are Cu–F–Cu at 3.77 Å (141°), all opposed; and Cu–F–Cu at 3.85 Å (150°), all parallel.", "This is the lowest state found from 50 collinear starts. The list's distances and energies, per Cu, are from rougher runs with fewer k-points, on the structure relaxed from parallel spins. With the two compared states relaxed and with the full k-points, this state lies 10.8 meV per Cu below parallel spins. The list leaves out further states, from −4.9 up.", "The ground state's Fermi level lies about 0.3 eV above a gap of about 0.4 eV, with 1 electron between them for every 19 atoms. It is a half-metal, with its gap in the majority spin."]}}